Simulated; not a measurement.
{"formula": "ZrNiRhAl", "space_group": "F-43m", "property": "plasma frequency and Fermi velocity", "method": {"name": "r²SCAN", "program": "The DFT code and BoltzTraP2 26.3.1", "known_error": "In our tests on 28 metals, its plasma frequencies missed the measured ones by 13% in the median and were mostly too high, most of all in the magnets Fe and FeSn, at 1.7 and 2.6 times the measured."}, "notes": ["BoltzTraP2 interpolated the bands from 512 irreducible k-points. The sums over the Fermi surface are at 300 K, without spin–orbit coupling, averaged over magnetic domains. The plasma frequency is Drude's, unscreened. All electrons are taken to have one mean free path λ, which isn't calculated. Correlations that make electrons heavier are left out.", "These are the figures of the magnetic order that is given, and can change much with that order."], "caution": "Some of these results are doubtful; see the notes after them.", "structure": {"cell": {"a": 6.21}, "sites": [["Zr", "4a", 0, 0, 0], ["Ni", "4c", 0.25, 0.25, 0.25], ["Rh", "4d", 0.75, 0.75, 0.75], ["Al", "4b", 0.5, 0.5, 0.5]], "relaxed_in": "r²SCAN", "starting_structure": "a calculated one from the Open Quantum Materials Database"}, "values": {"plasma_frequency_eV": 1.04, "rms_fermi_velocity_1e5_m_per_s": 1.83, "resistivity_times_mean_free_path_1e-16_ohm_m2": 92.4}, "ground_state": {"method": "r²SCAN", "program": "dft", "energy_above_hull_meV_per_atom": 57, "magnetic_order": "antiferromagnetic"}, "notes_on_the_results": {"notes": ["On their own k-mesh, these sums have 0.18 states per eV and atom at the Fermi level.", "In this method it has few carriers, whose number rests on a slight overlap of the bands, so these figures are only rough.", "The remaining notes are on the crystal's structure and ground state.", "Only some starts reach its moments, and DFT often gives such a metal moments that the real one lacks, so this one's may not be real."]}, "run_times": {"this_property": ["r²SCAN single point with band energies, 5 runs (8 atoms, 864 k-points, spin-polarised): from 12 s (bands at 88 k-points) to 30 s (bands at 320 k-points) on 16 vCPUs (AMD EPYC), summing to 1.8 min.", "BoltzTraP2, band interpolation and Boltzmann transport, 3 runs (8 atoms, 8 bands): from 4 s (512 irreducible k-points) to 5 s (169 irreducible k-points) on 4 vCPUs (AMD EPYC), summing to 14 s.", "Together these used 29 vCPU-minutes."]}}